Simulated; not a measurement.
{"formula": "Cd4Te3S", "space_group": "Pmm2", "property": "surface energy and band edges", "of": {"face": "(0 1 0)", "terminations": ["CdTe, with CdTe at 2.40 Å and CdS at 4.51 Å beneath it as cut", "CdTe, with CdS at 2.11 Å beneath it as cut"]}, "method": {"name": "r²SCAN+rVV10 on a slab, with HSE06 for the band edges that are marked so", "program": "dft", "known_error": "In our tests on ten faces, ionisation energies were on average 0.4 eV off in HSE06 and 0.8 in r²SCAN, and up to 1.1 and 1.7 too low (MgO), and seven faces' affinities 0.3 and 0.4 eV off on average, and up to 0.9 and 1.2; the surface energy is untested."}, "notes": ["The cut breaks 7.1 Cd–Te (2.79 to 2.84 Å) bonds per nm², for the two new faces together.", "The slab's two sides differ, so its energy and stress are their means, and any pair of numbers is in the order of the terminations.", "The slab is bare and stoichiometric. A learned potential (PET-OMat) chose its cut and starting positions, from which r²SCAN+rVV10 relaxed it, with its middle held. A reconstruction may have been missed.", "The remaining notes are on the crystal's structure and ground state.", "Without spin–orbit coupling, a narrow gap in r²SCAN+rVV10 of a compound of Sb, Te, Hg or Tl can be too wide as well as too narrow.", "With spin–orbit coupling a gap in r²SCAN+rVV10 is usually too narrow, so it needn't be nearer the real one than the gap without."], "caution": "The crystal's structure or ground state is in some doubt; see the notes after the results.", "structure": {"cell": {"a": 4.493, "b": 9.017, "c": 6.305}, "sites": [["Cd", "1a", 0, 0, 0], ["Cd", "1b", 0, 0.5, 0.0561], ["Cd", "2h", 0.5, 0.2697, 0.4989], ["Te", "1c", 0.5, 0, 0.2673], ["Te", "2g", 0, 0.2628, 0.7653], ["S", "1d", 0.5, 0.5, 0.2623]], "relaxed_in": "r²SCAN+rVV10", "starting_structure": "a calculated one, made by putting other elements into a structure from the Materials Project or the Crystallography Open Database and relaxing it with the learned potential PET-OMat", "slab": {"atoms": 24, "thickness_A": 27.1, "surface_cell": {"a": 4.49, "b": 6.31, "gamma": 90.0}}}, "values": {"mean_surface_energy_J_per_m2": 0.38, "ionisation_energy_eV": [5.42, 5.58], "electron_affinity_eV": [4.49, 4.65], "ionisation_energy_hse06_eV": [5.64, 5.81], "electron_affinity_hse06_eV": [4.29, 4.46], "mean_tensile_surface_stress_averaged_over_directions_N_per_m": 0.5, "outer_atoms_move_out_from_slab_middle_A": [{"Cd": -0.51, "Te": 0.22}, {"Cd": -0.63, "Te": 0.28}]}, "ground_state": {"method": "r²SCAN+rVV10", "program": "dft", "energy_above_hull_meV_per_atom": 21, "magnetic_order": "none"}, "notes_on_the_results": {"notes": ["The values leave out spin–orbit coupling, which takes the crystal's gap from 0.93 to 0.75 eV, and can move both band edges.", "Another cut of this face gives 0.43 J/m², as the mean of its two sides.", "The remaining notes are on the crystal's structure and ground state.", "Another structure of this formula, one from Alexandria in space group Pmn2_1, lies 7 meV per atom below the crystal."]}, "run_times": {"this_property": ["The learned potential PET-OMat, first guess at the structure, which DFT may not use (8 atoms): 8 s on 4 vCPUs (AMD EPYC).", "The learned potential PET-OMat, screening and relaxations of candidate slabs, 3 runs (at most 128 atoms): from 38 s (1 face) to 3.2 min (13 faces) on 16 vCPUs, summing to 5.0 min.", "r²SCAN+rVV10 single point, 10 runs (cell with vacuum): from 19 s (16 atoms, 35 k-points) to 74 s (48 atoms, 16 k-points) on 16 vCPUs, summing to 7.1 min.", "r²SCAN+rVV10 single point, 9 runs: from 14 s (8 atoms, 160 k-points) to 2.8 min (32 atoms, 16 k-points, cell with vacuum) on 4 vCPUs, summing to 9.1 min.", "r²SCAN+rVV10 relaxation in a fixed cell, 6 runs (cell with vacuum): from 23 s (16 atoms, 20 k-points, 4 steps) to 71 s (40 atoms, 12 k-points, 5 steps) on 16 vCPUs (AMD EPYC), summing to 4.3 min.", "r²SCAN+rVV10 relaxation in a fixed cell, 2 runs (cell with vacuum, 5 steps): 5 s (24 atoms, 12 k-points) and 5 s (32 atoms, 9 k-points) on one H100 GPU.", "r²SCAN+rVV10 single point with band energies, 4 runs (cell with vacuum): from 61 s (24 atoms, 35 k-points, bands at 26 k-points) to 1.9 min (48 atoms, 16 k-points, bands at 14 k-points) on 16 vCPUs (AMD EPYC), summing to 5.5 min.", "r²SCAN+rVV10 single point with band energies, 2 runs (8 atoms, bands at 1 k-point): 13 s (72 k-points) and 14 s (108 k-points) on 4 vCPUs (AMD EPYC).", "HSE06 single point (8 atoms, 72 k-points): 15 s on 16 vCPUs (AMD EPYC).", "HSE06 single point, 4 runs (cell with vacuum): from 4.5 min (16 atoms, 12 k-points) to 41 min (32 atoms, 4 k-points) on 16 vCPUs (AMD EPYC), summing to 57 min.", "Together these used 22 vCPU-hours and 10 s of an H100.", "These runs were for 4 cuts of its faces together."]}}